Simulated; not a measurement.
{"formula": "Sc2Fe3Si", "space_group": "R-3m", "property": "magnetocrystalline anisotropy and orbital moments", "method": {"name": "r²SCAN with spin–orbit coupling, in the projected form, by second variation, summed by tetrahedra, without the spins' canting", "program": "dft", "known_error": "On 20 ferromagnetic metals in our tests, given their measured structures and orders, it had the measured easy direction for 16 and the anisotropy constant within a factor of two for 10, but another order can reverse its sign. r²SCAN has no unique form for spins that can tilt. On 60 random magnets with small cells, in the DFT code but with smearing, older PAW data and coarser k-meshes, the spin–orbit part in its multicollinear form, which we trust less, differed from the projected form's by a median of 21%, and had the other sign for 6."}, "notes": ["The anisotropy is for 0 K, and includes the dipolar energy. We haven't tested the orbital moments against measurements.", "The remaining notes are on the crystal's structure and ground state.", "r²SCAN puts the magnetic metals Cr, Fe and Co too low in energy beside many of their compounds, so one that has been made can seem unstable, most of all where that element is among its competing phases.", "r²SCAN can give a metal moments that are too large, or that the real one lacks, and can choose the wrong order."], "caution": "The crystal's structure or ground state is in some doubt; see the notes after the results.", "values": {"anisotropy_constant_MJ_per_m3": 0.54, "anisotropy_energy_meV_per_magnetic_atom": 0.097, "easy_axis": "c", "direction_is_clear_of_the_k_point_error": true, "orbital_moments_μB": {"spins along c": {"Sc": -0.005, "Fe": 0.053}, "spins along a": {"Sc": -0.002, "Fe": 0.044}}}, "structure": {"cell": {"a": 4.986, "c": 12.122}, "sites": [["Sc", "6c", 0, 0, 0.3768], ["Fe", "9d", 0.5, 0, 0.5], ["Si", "3a", 0, 0, 0]], "relaxed_in": "r²SCAN", "starting_structure": "a calculated one from the Alexandria database"}, "ground_state": {"method": "r²SCAN", "program": "dft", "energy_above_hull_meV_per_atom": 21, "magnetic_order": "antiferromagnetic"}, "notes_on_the_results": {"notes": ["In the calculated order, spins are parallel out to 2.49 Å, and opposed in all of the Fe–Fe pairs at 4.29 Å and in none at 4.32 Å. The real crystal's pattern can be another.", "Spin–orbit coupling is added to the collinear state by second variation. In r²SCAN the spin moments within atomic spheres are Sc ±0.22, Fe ±2.35 μB.", "The easy axis is c. Spins at right angles to it, along a, cost 0.097 meV per magnetic atom more, so K = 0.54 MJ/m³, to within about 0.01 from the k-points and how they are summed.", "In meV per magnetic atom, the energy along a less that along c is made of +0.178 from spin–orbit coupling in second variation with smearing, −0.001 from removing the smearing and −0.080 from the dipolar fields between the atoms (without a sample's shape). Half the change in each element's spin–orbit energy is Sc −0.005, Fe +0.181, Si −0.001. That splits what two elements cause together equally between them, and would add up to the first part if second order were exact.", "Orbital moments are means over a site's atoms, projected on orthogonalised (Löwdin) atomic orbitals, in second variation, and positive where parallel to the atom's spin.", "The dipolar part is summed over the spin density of the run without spin–orbit coupling. It leaves out each atom's field on itself, taking an atom to be all the points that lie nearest to it. With touching spheres as the atoms, it would be −0.079 meV per magnetic atom, in place of −0.080.", "In its projected form, r²SCAN sees the spin density only along the direction that is being tested, so a tilt of the spins away from that direction has no exchange field. Symmetry lets the spins cant when they lie along some of these directions. The projected form leaves out the energy of that canting, which can exceed the whole anisotropy, and reverse its sign.", "The finest k-mesh has 2,048 points. The directions' energies are summed on it by tetrahedra, which have no smearing but converge more slowly with the k-mesh. The density, the spin and orbital moments and the elements' shares have a Gaussian smearing of 0.1 eV. The PAW data and the cutoff, of 561 eV, are the defaults of the DFT code.", "The remaining notes are on the crystal's structure and ground state.", "The crystal lies 21 meV per atom above another structure of this formula, one from the Materials Project in space group P6_3/mmc."]}, "run_times": {"this_property": ["r²SCAN single point (12 atoms, 256 k-points, spin-polarised): 36 s on 4 vCPUs (Intel Xeon).", "NumPy and SciPy, dipolar sum over the spin density: 7 s on 4 vCPUs (Intel Xeon).", "r²SCAN single point with force-theorem magnetic anisotropy, continued from the converged state (12 atoms, 256 k-points, 2,048-point k-mesh for the non-self-consistent bands, spin-polarised): 7.6 min on 4 vCPUs (Intel Xeon).", "Together these used 33 vCPU-minutes."]}}